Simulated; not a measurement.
{"formula": "BaAl2O4", "space_group": "P6_3", "property": "core-level shift in X-ray photoemission", "of": {"line": "Al 2p", "reference": "aluminium, in space group 225"}, "method": {"name": "r²SCAN without spin–orbit coupling, with a core electron taken out of one atom in a supercell of 56 atoms, and the valence electrons relaxed (ΔSCF). Our own script subtracts the reference crystal's result", "program": "VASP 6.6.1, with our DFT code and pydefect 0.10.1 for a charged supercell's images", "known_error": "In our tests on 16 lines of oxides with a gap, 11 shifts were 0.4 to 1.5 eV above the measured ones, by 1.1 on average, and the others, which were Ti's and those of the narrow-gap Bi₂O₂Se, were up to 0.8 below them."}, "notes": ["The hole leaves the supercell charged. The screening part includes a correction of +0.76 eV for its periodic images, with the electrons' permittivity of 2.9 that our DFT code gives in r²SCAN.", "Where Al is bonded to oxygen or fluorine, as here, its line is less sure than usual. In our tests on oxides, a second code's shifts differed from VASP's by 0.3 to 0.5 eV.", "Counted from the valence band's top, as the known error's measurements of such crystals are too, a shift tells as much of that top as of the atom's charge. Counted from the Fermi level, as most spectra are, the line would lie higher by up to that top's real distance from the conduction band. The top is r²SCAN's, whose error differs between kinds of state, so a small shift between two crystals with unlike tops may be the functional's.", "The sites of Al are numbered as the structure lists them, and a value without a site is the mean over its atoms.", "A positive shift is a higher binding energy than the reference's. The initial-state part is from the level's depth in the ground state, and the screening part is positive where the hole is screened less well than in the reference. Satellites, vibrations and surfaces are left out.", "The level's depth is from the crystal's own cell, and the screening part from two runs of the supercell with the same settings, with the hole and without. There the hole's atom is a species of its own, and the others may have softer PAW files.", "The reference was calculated at its measured structure.", "The remaining notes are on the crystal's structure and ground state.", "The gap in r²SCAN is typically 20 to 30% too narrow, by our tests."], "structure": {"cell": {"a": 10.458, "c": 8.789}, "sites": [["Ba", "2a", 0, 0, 0], ["Ba", "6c", 0.0077, 0.5009, 0.0121], ["Al", "2b", "1/3", "2/3", 0.2018], ["Al", "2b", "1/3", "2/3", 0.8009], ["Al", "6c", 0.1539, 0.3281, 0.7048], ["Al", "6c", 0.1552, 0.3311, 0.3181], ["O", "2b", "1/3", "2/3", 1.0013], ["O", "6c", -0.0031, 0.8197, 0.7342], ["O", "6c", -0.0004, 0.3136, 0.8006], ["O", "6c", 0.1112, 0.3212, 0.5114], ["O", "6c", 0.1818, 0.6846, 0.7439], ["O", "6c", 0.1792, 0.5009, 0.2565]], "relaxed_in": "r²SCAN", "starting_structure": "a measured one from the Crystallography Open Database"}, "values": {"binding_energy_from_the_valence_band_top_eV": 71.08, "binding_energy_shift_eV": -1.62, "initial_state_part_eV": -4.27, "screening_part_eV": 2.65, "binding_energy_from_the_valence_band_top_by_site_eV": {"Al1": 71.12, "Al2": 71.21, "Al3": 71.07, "Al4": 71.04}, "binding_energy_shift_by_site_eV": {"Al1": -1.58, "Al2": -1.49, "Al3": -1.63, "Al4": -1.66}, "initial_state_part_by_site_eV": {"Al1": -4.24, "Al2": -4.14, "Al3": -4.27, "Al4": -4.31}, "screening_part_by_site_eV": {"Al1": 2.66, "Al2": 2.65, "Al3": 2.65, "Al4": 2.65}, "counted_from": "the valence band's top", "reference_counted_from": "the Fermi level"}, "ground_state": {"method": "r²SCAN", "program": "our DFT code", "energy_above_hull_meV_per_atom": 0, "magnetic_order": "none"}, "run_times": {"this_property": ["Our DFT code, r²SCAN DFPT permittivity and Born charges with their ground state (56 atoms, 3×3×3 k-mesh, 3×3×3 k-mesh for the density and further k-points of its own for the field's response): 39 s on 16 vCPUs (AMD EPYC).", "pydefect, image-charge correction: 2 s on 4 vCPUs (AMD EPYC).", "Its runs, timed or not, include those on its reference."]}}